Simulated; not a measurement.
{"formula": "VCrC", "space_group": "P2_1/c", "property": "altermagnetism and spin splitting", "method": {"name": "r²SCAN", "program": "dft", "known_error": "Its classing of a given order agreed with a second analysis for all 137 antiferromagnets in our tests, so it is as sure as the calculated order and structure."}, "notes": ["In the calculated order, spins are opposed in half of the Cr–Cr pairs at 2.68 Å and in all at 2.92 Å. The real crystal's pattern can be another.", "The remaining notes are on the crystal's structure and ground state.", "r²SCAN puts the magnetic metals Cr, Fe and Co too low in energy beside many of their compounds, so one that has been made can seem unstable, most of all where that element is among its competing phases.", "r²SCAN can give a metal moments that are too large, or that the real one lacks, and can choose the wrong order."], "structure": {"cell": {"a": 4.444, "b": 4.983, "c": 7.106, "beta": 127.13}, "sites": [["V", "4e", 0.1269, 0.0801, 0.3828], ["Cr", "4e", 0.3614, 0.5744, 0.6156], ["C", "4e", 0.3734, 0.7512, 0.3714]], "relaxed_in": "r²SCAN", "starting_structure": "a calculated one from the Alexandria database"}, "values": {"is_altermagnet": false, "largest_spin_moment_within_a_sphere_μB": 1.39}, "ground_state": {"method": "r²SCAN", "program": "dft", "energy_above_hull_meV_per_atom": 121, "magnetic_order": "antiferromagnetic"}, "notes_on_the_results": {"notes": ["It isn't an altermagnet, since a translation takes one spin's atoms to the other's, which makes the two spins' bands the same at every k-point. None of the orders that were searched is one."]}}